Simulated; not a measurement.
{"formula": "NaTlRhF6", "space_group": "P4_2nm", "property": "relaxed structure and formation energy", "method": {"name": "r²SCAN", "program": "our DFT code", "known_error": "On oxides and halides in our tests, it missed measured formation enthalpies by 0.07 eV per atom and volumes by 1% on average. Its competing phases and elements may have used any of our builds. Put on one zero, their energies agreed within 0.13 meV per atom in nine of ten, but about one magnetic run in fifty ended in another state."}, "notes": ["A learned potential took the relaxation's first steps, and DFT finished it. No distortion of lower symmetry was looked for, except any that an order of spins or orbitals brings, so the crystal may be unstable against one.", "The values with spin–orbit coupling rest on a further run, with no atom moved. All the others leave it out. In our tests on six compounds, our DFT code and VASP differed by 0.01 eV per atom on average in the coupling's effect on the formation energy.", "The hull is built from a list of measured and predicted phases of these elements, in the same method. Most of those were relaxed by a learned potential and then loosely by DFT, which in a few left the potential's cell as it was.", "In our tests the cohesive energies of 22 transition metals missed by 0.4 eV per atom on average, and a compound carries its elements' errors in proportion.", "Without spin–orbit coupling, which lowers free atoms of Tl, Pb, Bi and Po, the cohesive energy is too high.", "The states at the Fermi level are averaged over about 0.1 eV.", "A label such as F1 counts that element's sites, in the structure's order.", "The formation energy is relative to bcc Na, hcp Tl, fcc Rh and F₂ molecules.", "Our list of phases has no other structure of this formula, so none was compared."], "caution": "Some of these results are doubtful; see the notes after them.", "structure": {"cell": {"a": 5.171, "c": 10.416}, "sites": [["Na", "2a", 0, 0, 0], ["Tl", "2a", 0, 0, 0.3271], ["Rh", "2a", 0, 0, 0.6648], ["F", "4c", 0.1715, 0.1715, 0.8092], ["F", "4c", 0.1852, 0.1852, 0.5301], ["F", "4c", 0.2311, 0.2311, 0.1571]], "relaxed_in": "r²SCAN", "before_relaxation": {"source": "a calculated one from the Alexandria database", "space_group": "P4_2nm", "cell": {"a": 5.283, "c": 10.596}, "sites": [["Na", "2a", 0, 0, 0], ["Tl", "2a", 0, 0, 0.3266], ["Rh", "2a", 0, 0, 0.6651], ["F", "4c", 0.1705, 0.1705, 0.8088], ["F", "4c", 0.1838, 0.1838, 0.5307], ["F", "4c", 0.2329, 0.2329, 0.157]]}}, "values": {"formation_energy_eV_per_atom": -2.11, "energy_above_hull_meV_per_atom": 68, "cohesive_energy_eV_per_atom": 3.65, "band_gap_eV": 0.0, "states_at_fermi_level_per_eV_per_atom": 0.29, "unenhanced_sommerfeld_coefficient_mJ_per_K2_per_mol_of_atoms": 0.68, "density_g_per_cm3": 5.3, "volume_Å3_per_atom": 15.47, "magnetic_order": "none", "formation_energy_with_spin_orbit_eV_per_atom": -2.093, "band_gap_with_spin_orbit_eV": 0.0, "states_at_fermi_level_with_spin_orbit_per_eV_per_atom": 0.29, "dimensions_of_bonding": 3, "is_polar": true, "nearest_neighbours_Å": {"Rh–F": 1.95, "Na–F": 2.32, "Tl–F": 2.41}, "neighbours": {"Na": "6 F (2 at 2.32 and 4 at 2.35 Å) [NaF₆ octahedron, angles 65 to 102°]", "Tl": "6 F (2 at 2.41, 2 at 2.45 and 2 at 2.51 Å) [TlF₆ octahedron, angles 65 to 104°]", "Rh": "6 F (2 at 1.95, 2 at 1.96 and 2 at 1.97 Å) [RhF₆ octahedron, angles 80 to 96°]", "F1": "1 Rh at 1.96 Å, 1 Na at 2.35 Å and 1 Tl at 2.41 Å", "F2": "1 Rh at 1.95 Å, 1 Na at 2.32 Å and 1 Tl at 2.51 Å", "F3": "1 Rh at 1.97 Å, 1 Na at 2.35 Å and 1 Tl at 2.45 Å"}, "shortest_distances_of_other_pairs_Å": {"Na–Tl": 3.41, "Na–Rh": 3.49, "Tl–Rh": 3.52}, "lowest_mixture_of_other_formulas": [{"formula": "NaRhF4", "space_group": "P2_1/c", "share_of_atoms": 0.417, "formation_energy_eV_per_atom": -2.243, "structure_is_by_analogy": true}, {"formula": "Tl2RhF7", "space_group": "P2_1/c", "share_of_atoms": 0.278, "formation_energy_eV_per_atom": -1.955, "structure_is_by_analogy": true}, {"formula": "NaTlF4", "space_group": "P4/mmm", "share_of_atoms": 0.167, "formation_energy_eV_per_atom": -2.377, "structure_is_by_analogy": true}, {"formula": "NaTl2RhF6", "space_group": "Fm-3m", "share_of_atoms": 0.139, "formation_energy_eV_per_atom": -2.186, "structure_is_from": "the Materials Project"}], "energy_above_that_mixture_meV_per_atom": 68}, "notes_on_the_results": {"notes": ["Through its 6 F, Na shares edges with 1 Tl and 1 Rh, and corners with 4 Tl and 4 Rh. Through its 6 F, Tl shares edges with 1 Na and 1 Rh, and corners with 4 Na and 4 Rh. Through its 6 F, Rh shares edges with 1 Na and 1 Tl, and corners with 4 Na and 4 Tl.", "No lower state came from starting with parallel or opposed spins.", "It has no gap, as the valence and conduction bands overlap, by at least 0.25 eV.", "With spin–orbit coupling it has no gap, as the valence and conduction bands overlap by at least 0.24 eV. Without it there is none, as they overlap by at least 0.25 eV. The two overlaps come from different k-points, so a change in them needn't all be the coupling's.", "In our runs, under 1% of the halogen-rich crystals that began from a measured structure were metals without moments. So the real crystal may distort, split its valences or take moments, and have a gap, though HSE06 seldom opened one in such a metal's own structure."]}, "run_times": {"relaxation_and_ground_state": ["The learned potential PET-MAD, first guess at the structure, which DFT may not use (18 atoms): 10 s on 4 vCPUs (AMD EPYC).", "Our DFT code, r²SCAN single point, 7 runs (18 atoms): from 20 s (64 k-points, light settings) to 63 s (300 k-points) on 4 vCPUs (Intel Xeon), summing to 4.7 min.", "Our DFT code, r²SCAN single point, 4 runs (36 atoms, 32 k-points, spin-polarised, light settings): 12 to 20 s each on 16 vCPUs, summing to 64 s.", "Our DFT code, r²SCAN relaxation (18 atoms, 150 k-points, 6 steps): 21 s on 16 vCPUs (Intel Xeon).", "Our DFT code, r²SCAN single point with band energies, 3 runs (18 atoms, 192 k-points): from 17 s (bands at 24 k-points) to 32 s (bands at 269 k-points) on 16 vCPUs (Intel Xeon), summing to 75 s.", "Our DFT code, r²SCAN single point with density of states (18 atoms, 64 k-points, 512-point k-mesh for the density of states): 17 s on 16 vCPUs (Intel Xeon).", "Our DFT code, r²SCAN+SOC single point with density of states (18 atoms, 64 k-points, 512-point k-mesh for the density of states): 52 s on 16 vCPUs (Intel Xeon).", "Our DFT code, r²SCAN+SOC single point with band energies (18 atoms, 64 k-points, bands at 11 k-points): 27 s on 16 vCPUs (Intel Xeon).", "Together these used 88 vCPU-minutes."]}}